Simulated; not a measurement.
{"formula": "Zr6CoGa2H10", "space_group": "P-62c", "property": "Bader charges", "method": {"name": "r²SCAN, with Bader's analysis of the density", "program": "our DFT code", "known_error": "In our tests on over 100 crystals, our DFT code's and VASP's mean charges of an element differed by 0.01 e in the median, and by about 0.3 e at most, in perchlorates, where our DFT code's match a calculation with all the electrons."}, "notes": ["Sites are numbered by element in the order of the structure's list, and are given only where an element's atoms differ by 0.05 e or more.", "A Bader charge is not an oxidation state: in a salt it's usually smaller, and in an alloy it also counts how the atoms share the space.", "Our own script averages the atoms' charges, and gives any maximum of the density on a bond between two like atoms of a non-metal or metalloid to those atoms.", "Electrons between the atoms, as in an electride, count as an atom's unless the density has a maximum there.", "The remaining notes are on the crystal's structure and ground state.", "r²SCAN can give a metal moments that are too large, or that the real one lacks, and can choose the wrong order."], "caution": "The crystal's structure or ground state is in some doubt; see the notes after the results.", "values": {"mean_charges_e": {"Zr": 1.48, "Co": -0.11, "Ga": -1.13, "H": -0.65}, "charges_of_unlike_sites_e": {"Zr1": 1.53, "Zr2": 1.43, "H1": -0.5, "H2": -0.68, "H3": -0.74, "H4": -0.58}, "mean_basin_volumes_Å3": {"Zr": 14.4, "Co": 11.8, "Ga": 23.4, "H": 5.4}}, "structure": {"cell": {"a": 8.05, "c": 7.085}, "sites": [["Zr", "6g", 0.2649, 0, 0], ["Zr", "6h", 0.0481, 0.6263, 0.25], ["Co", "2b", 0, 0, 0.25], ["Ga", "4f", "1/3", "2/3", 0.5507], ["H", "2a", 0, 0, 0], ["H", "6g", 0.723, 0, 0], ["H", "6h", 0.113, 0.409, 0.25], ["H", "6h", 0.2396, 0.1203, 0.25]], "relaxed_in": "r²SCAN", "starting_structure": "a calculated one from the Materials Cloud three-dimensional crystals database, as copied in the data set Massive Atomic Diversity"}, "ground_state": {"method": "r²SCAN", "program": "our DFT code", "energy_above_hull_meV_per_atom": 95, "magnetic_order": "antiferromagnetic"}, "notes_on_the_results": {"notes": ["The remaining notes are on the crystal's structure and ground state.", "The ground state's bands, in r²SCAN, touch or overlap only slightly, and that functional can close a real gap."]}, "run_times": {"this_property": ["Our DFT code, r²SCAN single point with Bader charges (38 atoms, 252 k-points, spin-polarised): 2.2 min on 16 vCPUs (AMD EPYC)."]}}